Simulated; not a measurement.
{"formula": "Sr3Fe2PtO9", "space_group": "P-3m1", "property": "phonon spectrum", "method": {"name": "harmonic phonons by finite displacements in r²SCAN+U", "program": "Our DFT code for the forces and phonopy 4.13 for the interpolation, with our own scripts for the force constants and sums", "known_error": "In our tests of r²SCAN, 11 of 136 crystals with a measured structure had an imaginary mode, and in 7 crystals whose lowest mode was at 20i to 73i cm⁻¹, VASP's lay within 9 cm⁻¹ of it."}, "notes": ["The force constants are from frozen waves at 4 distinct wavevectors, on a superlattice that is at least 11 Å across.", "The electrons are smeared by 0.15 eV, which weakens any anomaly that comes from the Fermi surface.", "The zone's boundary is listed only where a wave doubles the cell.", "r²SCAN can invent an imaginary mode in a magnetic metal: in our test it gave a stable ferromagnet (hcp Co) a large one, in two programs.", "The k-points can move a metal's low modes far: in our tests a denser mesh raised one by half in one metal, and made a large imaginary one real in another.", "The dispersion's lines are in the reciprocal axes of the conventional cell, and run from Γ up to the wave that doubles the primitive cell. A point with * is interpolated, which is least sure for the lowest branches, and can make a real mode imaginary.", "A negative frequency is an imaginary one.", "The values leave out spin–orbit coupling.", "The remaining notes are on the crystal's structure and ground state.", "The magnetic orders were compared without spin–orbit coupling, which is strong on Pt, and can change which is lowest.", "r²SCAN+U can choose the wrong magnetic order, or give one to a crystal that really has none."], "caution": "Some of these results are doubtful; see the notes after them.", "values": {"has_imaginary_modes": true, "most_imaginary_frequency_cm-1": -112, "most_imaginary_at": "A", "highest_frequency_cm-1": 687, "optical_frequencies_at_gamma_cm-1": [47, 62, 62, 90, 90, 112, 115, 123, 123, 131, 131, 131, 136, 136, 143, 233, 233, 234, 245, 255, 255, 265, 265, 266, 298, 302, 302, 320, 320, 354, 360, 360, 395, 402, 402, 563, 597, 597, 606, 606, 675, 687], "frequencies_at_zone_boundary_cm-1": {"A": [-112, -112, -99, 70, 70, 78, 78, 112, 115, 130, 133, 133, 133, 133, 145, 159, 159, 191, 206, 223, 249, 249, 256, 256, 268, 268, 291, 293, 293, 316, 316, 318, 348, 367, 367, 370, 430, 430, 566, 584, 584, 614, 614, 662, 674], "M": [-83, 94, 94, 97, 101, 102, 113, 115, 116, 117, 134, 144, 157, 160, 162, 172, 192, 206, 210, 249, 249, 252, 252, 258, 258, 260, 272, 278, 300, 306, 318, 337, 341, 362, 369, 398, 420, 444, 491, 581, 583, 606, 610, 631, 645], "L": [59, 90, 102, 104, 105, 107, 111, 115, 118, 122, 128, 138, 141, 150, 157, 164, 188, 209, 220, 239, 241, 244, 256, 259, 262, 267, 273, 280, 284, 314, 328, 330, 335, 362, 382, 398, 406, 438, 503, 588, 590, 597, 602, 643, 649]}, "dispersion_cm-1": {"(ζ, 0, 0)": {"ζ = 0": [0, 0, 0, 47, 62, 62, 90, 90, 112, 115, 123, 123, 131, 131, 131, 136, 136, 143, 233, 233, 234, 245, 255, 255, 265, 265, 266, 298, 302, 302, 320, 320, 354, 360, 360, 395, 402, 402, 563, 597, 597, 606, 606, 675, 687], "ζ = 1/4*": [-58, 56, 58, 97, 103, 105, 109, 112, 118, 120, 122, 122, 131, 134, 139, 151, 167, 187, 222, 223, 236, 242, 256, 257, 260, 266, 287, 298, 299, 306, 322, 323, 336, 353, 380, 393, 411, 417, 537, 589, 589, 602, 608, 658, 665], "ζ = 1/2": [-83, 94, 94, 97, 101, 102, 113, 115, 116, 117, 134, 144, 157, 160, 162, 172, 192, 206, 210, 249, 249, 252, 252, 258, 258, 260, 272, 278, 300, 306, 318, 337, 341, 362, 369, 398, 420, 444, 491, 581, 583, 606, 610, 631, 645]}, "(ζ, ζ, 0)": {"ζ = 0": [0, 0, 0, 47, 62, 62, 90, 90, 112, 115, 123, 123, 131, 131, 131, 136, 136, 143, 233, 233, 234, 245, 255, 255, 265, 265, 266, 298, 302, 302, 320, 320, 354, 360, 360, 395, 402, 402, 563, 597, 597, 606, 606, 675, 687], "ζ = 1/3*": [82, 82, 82, 99, 99, 102, 117, 117, 120, 121, 121, 122, 142, 142, 153, 205, 206, 206, 241, 242, 242, 250, 250, 251, 259, 259, 268, 301, 304, 304, 306, 327, 327, 382, 382, 383, 426, 464, 464, 589, 591, 591, 598, 638, 638], "ζ = 1/2": [-83, 94, 94, 97, 101, 102, 113, 115, 116, 117, 134, 144, 157, 160, 162, 172, 192, 206, 210, 249, 249, 252, 252, 258, 258, 260, 272, 278, 300, 306, 318, 337, 341, 362, 369, 398, 420, 444, 491, 581, 583, 606, 610, 631, 645]}, "(0, 0, ζ)": {"ζ = 0": [0, 0, 0, 47, 62, 62, 90, 90, 112, 115, 123, 123, 131, 131, 131, 136, 136, 143, 233, 233, 234, 245, 255, 255, 265, 265, 266, 298, 302, 302, 320, 320, 354, 360, 360, 395, 402, 402, 563, 597, 597, 606, 606, 675, 687], "ζ = 1/4*": [-79, -79, -71, 42, 42, 75, 93, 93, 113, 124, 128, 128, 133, 133, 133, 150, 150, 176, 222, 238, 240, 240, 257, 257, 264, 264, 270, 308, 308, 310, 310, 311, 350, 365, 365, 385, 415, 415, 564, 590, 590, 611, 611, 669, 681], "ζ = 1/2": [-112, -112, -99, 70, 70, 78, 78, 112, 115, 130, 133, 133, 133, 133, 145, 159, 159, 191, 206, 223, 249, 249, 256, 256, 268, 268, 291, 293, 293, 316, 316, 318, 348, 367, 367, 370, 430, 430, 566, 584, 584, 614, 614, 662, 674]}}, "density_of_states": {"bin_width_cm-1": 40, "percent_of_modes": [1, 3, 16, 13, 4, 8, 13, 10, 6, 5, 4, 1, 1, 1, 6, 4, 4, 0], "percent_imaginary": 1.6}, "mean_frequency_cm-1": null, "zero_point_energy_meV_per_atom": null, "vibrational_entropy_J_per_K_mol_atoms": null, "isochoric_heat_capacity_J_per_K_mol_atoms": null}, "structure": {"cell": {"a": 5.523, "c": 6.797}, "sites": [["Sr", "1a", 0, 0, 0], ["Sr", "2d", "1/3", "2/3", 0.3313], ["Fe", "2d", "1/3", "2/3", 0.8394], ["Pt", "1b", 0, 0, 0.5], ["O", "3e", 0.5, 0, 0], ["O", "6i", 0.1675, 0.8325, 0.6679]], "relaxed_in": "r²SCAN+U (U = 2.5 eV on Fe)", "starting_structure": "a calculated one from the Alexandria database"}, "ground_state": {"method": "r²SCAN+U", "program": "our DFT code", "energy_above_hull_meV_per_atom": 24, "magnetic_order": "ferromagnetic", "kind_of_order_is_decided_in_this_method": false}, "notes_on_the_results": {"notes": ["The imaginary modes weren't calculated again with more k-points, although too few can make one where the bands are steep.", "There are imaginary modes at 2 of the 4 wavevectors that were calculated. The lowest calculated mode is 112i cm⁻¹ at A. It has 100% of its kinetic energy on O. O moves furthest. So the crystal, as calculated, would distort at 0 K, unless zero-point motion prevents it. Heat can make such a structure stable, which harmonic phonons can't show.", "The sums over the modes don't count as values, since they need every mode to be real. With every imaginary mode, which is 1.6% of all, taken as a real one of the same size, the sums over the zone give a mean frequency of 278 cm⁻¹, a zero-point energy of 51.7 meV per atom, and at 298 K an entropy of 24.9 and a heat capacity of 20.9 J/(K·mol of atoms). The lowest gap in the spectrum runs from 566 to 579 cm⁻¹.", "It's calculated as a metal, without LO–TO splitting, so if the real crystal has a gap, the top of each band of modes may be too low.", "The forces are those of its calculated ferromagnetic order at 0 K.", "The remaining notes are on the crystal's structure and ground state.", "The magnetic order is undecided, since the lowest states are too close to rank with confidence.", "The ground state's Fermi level lies about 0.7 eV below a gap of about 0.6 eV, with 2 holes between them for every 15 atoms.", "The crystal comes out as a metal with its U, which suits insulators: a U favours moments, and an order of charges or orbitals that would open a gap can be missed."]}, "run_times": {"this_property": ["Our DFT code, r²SCAN+U single point, 57 runs (spin-polarised): from 12 s (15 atoms, 288 k-points) to 4.0 min (30 atoms, 144 k-points) on 16 vCPUs, summing to 80 min.", "phonopy, phonon spectrum and thermal properties from given force constants (15 atoms): 3 s on 4 vCPUs (Intel Xeon).", "phonopy, phonon density of states from given force constants (15 atoms): 2 s on 4 vCPUs (Intel Xeon).", "phonopy, phonon dispersion from given force constants (15 atoms): 2 s on 4 vCPUs (Intel Xeon).", "Together these used 21 vCPU-hours."]}}